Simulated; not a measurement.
{"step": "C2H6* → 2 CH3*", "face": "Rh(211)", "about": "Part of a network of reactions for the thermal atomic layer deposition of Rh on itself. The slab was cut from the crystal at rev-vdW-DF2's lattice (a = 3.811 Å), and is 8.4 Å thick, with its lowest 50% of atoms held. It has (111) terraces three atoms wide, between (100) steps. In rev-vdW-DF2's tests of this slab with Cl, CO and an adatom, a finer k-mesh than the energies' moved an energy of adsorption by up to 0.02 eV (1.3%), a wider cell (where the site was the same) by 0.006 eV (0.4%), and more held layers by 0.03 eV (1.7%), where the percentages are of those energies' mean size. The clean slab has no moment in rev-vdW-DF2, but r²SCAN+rVV10 has a magnetic state that is 2 meV an atom lower, which isn't used.", "method": "Plane-wave PAW DFT in our DFT code. rev-vdW-DF2 made the structures and vibrations, from starts that learned potentials proposed, and r²SCAN+rVV10, optB88-vdW and RPBE are single points on those structures. optB88-vdW is close kin to rev-vdW-DF2, so their agreement shows little, and RPBE has no dispersion, so it binds large fragments too weakly. A star marks what is adsorbed. Each fragment is alone in its cell on a clean face, where a film that grows is crowded and rough. Energies are electronic, with no zero-point energy unless they say so. The slab is Rh72, with its lowest 36 atoms held, in a cell of 1.07 nm² by 25 Å, with a dipole correction. Its k-mesh is 2×2 shifted for structures and 3×3 for energies, which are extrapolated from a Gaussian smearing of 0.2 eV. Each energy had a search for lower electronic states. rev-vdW-DF2's also tested for a magnet, and the other methods have spin only where it found one. Wavenumbers are with the slab held still, so by the reduced mass the stretch of a bond to one of its atoms is too low, by up to about half where that atom is much the lighter. Reactants and products are each at their lowest found, and apart, from runs that aren't among those timed here. Free molecules and solids were relaxed in rev-vdW-DF2 too, in cells and meshes of their own, and each method has one cutoff for them and the slab. Atoms count as bonded within 1.22 times the sum of their covalent radii plus 0.1 Å, and hollows of different stacking aren't told apart.", "search": "The learned potential PET-MAD began 18 scans and 40 guesses with the bonds half made, and refined the lowest, which it also tried at 24 other places. Another learned potential climbed from 32 copies of the lowest tops. DFT tried 2 of the lowest paths, and a lower one may exist. Moves between sites and conformers are taken to be faster than the step. One calculator jumped between all these structures, which is the likely cause of any warning on its trajectory's energy.", "known_errors": ["Against 15 barriers of small molecules on Ru, Rh, Ir and NiAl, derived from measurements (three are those of functionals that match molecular beams, one of them RPBE), the mean absolute error was 0.41 eV (46% of the mean size) in rev-vdW-DF2, 0.50 (55%) in r²SCAN+rVV10, 0.35 (39%) in optB88-vdW and 0.16 (18%) in RPBE. On average rev-vdW-DF2 put the 7 from the gas 0.56 eV (77%) too low, the 5 splittings on the surface 0.29 eV (31%) too low and the 3 recombinations 0.28 eV (22%) too high. In rev-vdW-DF2, 29 differences between them of over 0.2 eV (0.87 on average) were 58% off, and 86% had the right sign. So rev-vdW-DF2 missed our pass mark (0.2 eV and 25%, with differences under 50% off and 85% right in sign). RPBE met it. Trends between faces are barely tested. No measured case had a halogen, a precursor or a large ligand, or was on Mo or a silicide.", "A random 162 steps were searched again on PET-MAD alone, about three times as hard and from another seed. In rev-vdW-DF2 its top was over 0.1 eV lower (about 14% of a typical barrier) in 24, and that much higher in 11. Only 10 of the lower ones were converged saddles that lead to the products, and those were at most 0.5 eV lower.", "As a test of the program alone, VASP made r²SCAN+rVV10 single points on the same structures for 1099 steps of smaller fragments without spin. Its barriers differed from our DFT code's by a mean 0.004 eV (0.6% of their mean size), and by at most 0.03."], "outcome": "The top is a saddle that was converged on DFT's forces, with a negative curvature along its mode. DFT relaxations from its two sides gave the structures before and after it. Those could stop at 0.05 eV/Å, so either may be a shelf and no true minimum.", "top_above_the_reactants_eV": {"rev-vdW-DF2": 1.43, "r²SCAN+rVV10": 1.5, "optB88-vdW": 1.48, "RPBE": 1.65, "range": "0.22 eV, 15% of their mean size (0.07 eV without RPBE)"}, "top_above_the_free_molecule_eV": {"rev-vdW-DF2": 1.04, "r²SCAN+rVV10": 0.94, "optB88-vdW": 1.06, "RPBE": 1.83, "range": "0.89 eV, 73% of their mean size (0.12 eV without RPBE)", "signs": "agree"}, "reaction_energy_eV": {"rev-vdW-DF2": -0.26, "r²SCAN+rVV10": -0.36, "optB88-vdW": -0.16, "RPBE": -0.02, "range": "0.34 eV, 170% of their mean size (0.20 eV without RPBE)", "signs": "too near zero to tell"}, "rates": {"about": "By transition-state theory, at kT/h over the highest in free energy of the top and the two sides, with no tunnelling, diffusion or count of equivalent paths. Where two fragments meet, a constant is per site, and is to be multiplied by both coverages. The adsorbate's atoms vibrate harmonically on a rigid slab, with imaginary modes and those under 50 cm⁻¹ raised to that, which understates the entropy of what is loosely bound.", "°C": [200, 300, 400], "forward": {"rev-vdW-DF2_zero_point_change_to_the_top_eV": -0.1, "rev-vdW-DF2_prefactor_over_the_top_at_300_°C_per_s": "1.2e+12", "log10_rate_constant_per_s": {"rev-vdW-DF2": [-2.1, 0.4, 2.2], "r²SCAN+rVV10": [-2.8, -0.2, 1.7], "optB88-vdW": [-2.6, 0.0, 1.9], "RPBE": [-4.5, -1.6, 0.5], "range": [2.4, 2.0, 1.7], "range_without_RPBE": [0.7, 0.6, 0.5]}}, "backward": {"rev-vdW-DF2_zero_point_change_to_the_top_eV": 0.06, "rev-vdW-DF2_prefactor_over_the_top_at_300_°C_per_s": "9.4e+12", "log10_rate_constant_per_s": {"rev-vdW-DF2": [-5.6, -2.4, -0.1], "r²SCAN+rVV10": [-7.4, -3.9, -1.4], "optB88-vdW": [-5.1, -2.0, 0.3], "RPBE": [-5.5, -2.3, 0.0], "range": [2.3, 1.9, 1.7], "range_without_RPBE": [2.3, 1.9, 1.7]}}, "from_the_gas": {"about": "Of an ideal gas that is trapped at every collision, and then either leaves or takes this step, on 15 sites a nm².", "collisions_per_site_and_s_at_10_Pa": [15000.0, 13000.0, 12000.0], "log10_chance_per_collision": {"rev-vdW-DF2": [-12.7, -10.8, -9.4], "r²SCAN+rVV10": [-11.6, -9.9, -8.7], "optB88-vdW": [-12.9, -11.0, -9.5], "RPBE": [-21.1, -17.7, -15.3], "range": [9.5, 7.8, 6.6], "range_without_RPBE": [1.3, 1.1, 0.8]}}}, "in_rev-vdW-DF2": {"apart": {"C2H6*": "no bond to the slab", "CH3*": "C to 2 Rh; H to 1 Rh"}, "along_the_path": {"before": {"eV_against_the_top_on_the_structures_mesh": -1.37, "parting_C1–C5_Å": 1.52, "bonded": "no bond to the slab"}, "top": {"eV_against_the_top_on_the_structures_mesh": 0.0, "parting_C1–C5_Å": 2.01, "bonded": "C to 1 Rh (×2)"}, "after": {"eV_against_the_top_on_the_structures_mesh": -0.87, "parting_C1–C5_Å": 2.89, "bonded": "C to 1 Rh; C to 2 Rh; H to 1 Rh"}}, "at_the_top": {"bonds_to_the_slab_Å": {"C1–Rh(s)": [2.15], "C5–Rh(s)": [2.18]}, "own_bonds_Å": {"C1–H2": 1.09, "C1–H3": 1.14, "C1–H4": 1.09, "C5–H6": 1.09, "C5–H7": 1.09, "C5–H8": 1.12}, "bader_charge_e": -0.04, "bader_charges_e": {"C1": -0.14, "H2": 0.04, "H3": 0.05, "H4": 0.04, "C5": -0.13, "H6": 0.04, "H7": 0.03, "H8": 0.04}, "work_function_eV": {"clean": 5.15, "with_it": 4.61}, "d_band_centre_of_the_bonded_atoms_when_clean_eV": -1.6, "largest_move_of_a_slab_atom_Å": 0.15, "wavenumbers_cm-1": "562i 76 88 94 172 254 352 360 659 762 836 865 1175 1200 1315 1346 1372 1398 2504 2718 3000 3015 3076 3087", "structure_Å": "C1 0.00 0.00 1.84; H2 -0.50 0.66 2.56; H3 0.32 0.66 0.98; H4 0.89 -0.47 2.27; C5 -1.35 -1.43 2.22; H6 -0.68 -1.85 2.98; H7 -2.15 -0.83 2.66; H8 -1.81 -2.30 1.67; Rh(s) -0.87 -0.97 0.14"}}, "notes": ["In RPBE the reactant lies above the free molecule at this structure, so that method's rates here mean little.", "No barrier was sought between the gas and its adsorbed state."], "run_times": ["a search for a fragment's poses with the learned potential PET-MAD (80 atoms): 231 s on 16 vCPUs (AMD EPYC).", "a search for a step's saddles with the learned potential PET-MAD (80 atoms): 1,482 s on 16 vCPUs (AMD EPYC).", "rev-vdW-DF2 search for a saddle and its ends in our DFT code, with the learned potential PET-MAD choosing the steps (80 atoms): 1,523 s on 16 vCPUs (Intel Xeon).", "rev-vdW-DF2 relaxation of a slab in our DFT code (72 atoms): 34 s on 16 vCPUs (AMD EPYC).", "rev-vdW-DF2 single point on a slab in our DFT code, with a search for lower electronic states, 3 runs (72 to 80 atoms): 25 to 385 s each on 16 vCPUs (AMD EPYC).", "r²SCAN+rVV10 single point on a slab in our DFT code, with a search for lower electronic states, 2 runs (72 to 80 atoms): 122 to 250 s each on 16 vCPUs (AMD EPYC).", "optB88-vdW single point on a slab in our DFT code, with a search for lower electronic states, 2 runs (72 to 80 atoms): 38 to 61 s each on 16 vCPUs (AMD EPYC).", "RPBE single point on a slab in our DFT code, with a search for lower electronic states, 2 runs (72 to 80 atoms): 29 to 55 s each on 16 vCPUs (AMD EPYC).", "searches for saddles and their ends with a learned potential, and not DFT (80 atoms): 8 s on one shared H100.", "rev-vdW-DF2 force constants of an adsorbate by finite differences in our DFT code, 2 runs (80 atoms): 410 to 449 s each on 16 vCPUs (AMD EPYC)."]}